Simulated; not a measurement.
{"formula": "RbSrNpBr6", "space_group": "P-31c", "property": "refractive index and optical absorption", "method": {"name": "r²SCAN+rVV10 by independent particles, moved to HSE06's gap, without excitons, local fields, phonons or spin–orbit coupling", "program": "dft", "known_error": "We have no test on magnets, and in our tests on 54 other crystals with direct gaps over 1.2 eV, it missed the refractive index measured below the gap by 3% on average."}, "notes": ["In a magnet one shift for all transitions is crude, and those within an ion's own shell, which colour many such crystals, are missing. Its magnetic order, with its orbitals, has less symmetry than the given structure, and so adds to any difference between polarisations. Domains, or warmth, would average that part out. With Np, spin–orbit coupling could lower the edge by anything from almost nothing to about 1.2 eV, and no value from this spectrum is corrected for that. If p, d or f levels of Np form a band edge, spin–orbit coupling mixes them, which can brighten a weak or forbidden transition, though not one that parity forbids, and can shrink the spread between polarisations. r²SCAN+rVV10 misplaces the f levels of Np, so the transitions from or to them are unreliable.", "Spin–orbit coupling, which is left out, splits a partly filled f shell, and may change the gap and this spectrum markedly.", "The onsets share the error of HSE06's gap. We have no test on such magnets, and in our tests on four magnetic dioxides of actinides HSE06 missed the measured gap by 0.3 eV on average.", "The remaining notes are on the crystal's structure and ground state.", "A partly filled 5f shell has several states in r²SCAN, and a calculation can end in one that is up to 0.1 eV per atom above the lowest, with another gap and another ranking of the magnetic orders.", "The ground state's moments on neptunium are the spins alone, without the orbital moments that spin–orbit coupling brings. The real moments on neptunium, and their order, may be quite different, or they may vanish.", "r²SCAN puts the filled 5f levels of neptunium too high and the empty ones too low, so the real gap may be much wider than r²SCAN's, as it was by 1.5 to 2 eV in our tests of three dioxides.", "With spin–orbit coupling a gap in r²SCAN+rVV10 is usually too narrow, so it needn't be nearer the real one than the gap without.", "r²SCAN+rVV10 can choose the wrong magnetic order, or give one to a crystal that really has none."], "caution": "Some of these results are doubtful; see the notes after them.", "structure": {"cell": {"a": 7.772, "c": 13.752}, "sites": [["Rb", "2b", 0, 0, 0], ["Sr", "2c", "1/3", "2/3", 0.25], ["Np", "2d", "2/3", "1/3", 0.25], ["Br", "12i", 0.0132, 0.3775, 0.6292]], "relaxed_in": "r²SCAN+rVV10", "starting_structure": "a calculated one from the Alexandria database"}, "values": {"refractive_index_at_long_wavelengths": 1.67, "electronic_permittivity": 2.78, "refractive_index_at_589_nm": 1.69, "refractive_index_at_589_nm_by_polarisation": {"across c": 1.7, "along c": 1.68}, "birefringence_at_long_wavelengths": 0.03, "birefringence_at_589_nm": 0.035, "abbe_number": 39, "onset_of_direct_absorption_at_1_per_μm_eV": 5.01, "onset_above_band_gap_eV": 1.22, "onset_of_direct_absorption_at_10_per_μm_eV": 5.14, "direct_absorption_at_589_nm_per_μm": 0, "efficiency_of_an_ideal_solar_cell_0.5_μm_thick_by_direct_absorption_percent": 0.0}, "ground_state": {"method": "r²SCAN+rVV10", "program": "dft", "energy_above_hull_meV_per_atom": 70, "magnetic_order": "ferromagnetic", "kind_of_order_is_decided_in_this_method": false}, "notes_on_the_results": {"notes": ["Every transition is moved up by 1.90 eV, which makes the least direct gap 3.83 eV, as in HSE06. The band gap in HSE06 is 3.79 eV, and without phonons nothing is absorbed between the two.", "The transition across r²SCAN+rVV10's least direct gap, at Γ, is forbidden or nearly so: its Kane energy 2|p|²/m is under 0.01 eV. No transition at that point up to 3.0 eV higher has a mean Kane energy of 1 eV.", "Direct absorption that is under 1 per μm, but can still matter in a thick piece, begins at the least direct gap of 3.83 eV.", "Some polarisation reaches 1 per μm at 4.99 eV, and at 5.12 eV all of them do, a spread of 0.13 eV. By axis, it is first reached at 5.00 eV across c and 5.05 eV along c.", "Up to 11 eV, the mean ε₂, smoothed by 0.1 eV, has peaks of 1.5 at 5.3 eV, 3.7 at 8.1 eV and 4.1 at 9.7 eV.", "The order of its spins splits polarisations that the given structure makes alike, so the spread of the onsets is unsure, and the birefringence may owe something to that order.", "The remaining notes are on the crystal's structure and ground state.", "The magnetic order is undecided, since the lowest states are too close to rank with confidence. The spins lie 7.7 Å or more apart and hardly couple, so they would be paramagnetic at all but the lowest temperatures.", "A distortion to a lower symmetry strains the crystal by up to 0.8% and shifts atoms by up to 0.03 Å, which is averaged out in the structure that is given."]}, "run_times": {"this_property": ["HSE06 single point with band energies, 2 runs (18 atoms, 12 k-points, bands at 3 k-points, spin-polarised): 7.8 to 12 min each on 32 vCPUs (Intel Xeon).", "PBEsol+U single point, 3 runs (18 atoms, 4 k-points, spin-polarised): 39 s to 3.7 min each on 4 vCPUs (Intel Xeon), summing to 5.6 min.", "PBEsol+U search for the lowest filling of the orbitals (18 atoms, 4 k-points, spin-polarised, light settings): 4.9 min on 4 vCPUs (Intel Xeon).", "r²SCAN+rVV10 single point with independent-particle optics, 2 runs (18 atoms, 60 k-points, spin-polarised): 3.7 min (1 k-point for the optics, 73 empty bands) and 32 min (154 empty bands, k·p interpolation between the k-points) on 16 vCPUs (Intel Xeon).", "Together these used 21 vCPU-hours."]}}